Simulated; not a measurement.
{"film": "Ir", "face": "Ir(100)", "precursor": "Ir(C2H4)2Cp", "co_reactants": ["O3", "H2"], "abbreviations": {"CpH": "cyclopentadiene, C5H6", "Cp": "cyclopentadienyl, C5H5"}, "about": "A calculated cycle of thermal atomic layer deposition (ALD), in growth on one face of the film itself, so it says nothing of nucleation on another material. Its values are calculated, and use a measurement only where they say so. The precursor and the process may never have been tried, and volatility wasn't calculated. * marks an adsorbed species, (g) a gas and (s) a solid. Formulas show which atoms are joined, and no multiple bonds.", "caveat": "In rev-vdW-DF2's tests of this slab with Cl, CO and an adatom, a finer k-mesh than the energies' moved an energy of adsorption by up to 0.009 eV (0.5%), a wider cell (where the site was the same) by 0.02 eV (0.9%), and more held layers by 0.06 eV (3.3%), where the percentages are of those energies' mean size. This face is as it was cut. A real clean Ir(100) takes on a denser, nearly hexagonal top layer, which many adsorbates undo, and which wasn't calculated.", "series": ["Thermal ALD on Ir(100) with O3 and then H2, in which the metal's precursor changes", "Thermal ALD on Ir(100) from Ir(C2H4)2Cp, in which the co-reactant changes", "Thermal ALD from Ir(C2H4)2Cp and O3 and then H2, in which the film or its face changes"], "conditions": "Ir(C2H4)2Cp at 10 Pa for 2 s, then O3 at 100 Pa for 10 s, then H2 at 100 Pa for 10 s, each followed by 5 s in vacuum.", "method": {"slab": "The slab was cut from the crystal at rev-vdW-DF2's lattice (a = 3.859 Å), and is 7.7 Å thick, with its lowest 60% of atoms held. In rev-vdW-DF2 its surface energy is 22% above that of the lowest face that was tried, (111).", "dft": "Plane-wave PAW DFT in our DFT code. Each adsorbed fragment and each step was calculated alone on a slab about 11 to 14 Å wide. Learned potentials proposed poses and paths, and rev-vdW-DF2 gave the structures and the adsorbates' harmonic vibrations. r²SCAN+rVV10, optB88-vdW and RPBE are single points on those. optB88-vdW is close kin to rev-vdW-DF2, so their agreement shows little. RPBE has no dispersion, and can leave a molecule unbound on those structures, which acts as a false barrier to its landing, so its kinetics means little for bulky precursors.", "network": "The steps were listed by rule: the loss of each ligand, the scissions of small fragments, chosen transfers of H and of ligands, and the ways to volatile products. A step outside that list may be faster. A metal complex or silane that any of our cycles doses is taken only in the pose in which it lands, even where a step makes it on the face. Some have a form that is lower by 0.2 to about 2 eV, so such a step can be far too slow. A larger ligand breaks down only by the one or two routes that a rough search with the learned potential PET-MAD found easiest, and takes H in one order. That choice matters: for one Ru precursor, adding other cycles' carbon fragments cut the growth 7 to 600 times, and the precursor's own deposition thousands of times.", "rates": "Harmonic transition-state theory, on the adsorbates' own modes less a saddle's lowest, with those under 50 cm⁻¹ raised to that, and ideal gases with their full entropy. There's no tunnelling, and equivalent paths count once. Diffusion and a molecule's landing in its adsorbed state are assumed to have no barrier. An atom joins or leaves a solid, with no barrier, as a bare adatom. On a flat face a lone one usually lies well above the solid, so the last ligand may leave more easily at a real step or island. A metal atom can also do so with one of the face's O, as at a kink, and in a further run with one halogen. Either can give etching, which may or may not be real. Where DFT's layers of a compound film's own elements, or of Al or Zn, gather into islands, atoms also pass straight between those and the solids, which can speed etching as well as growth, though a step's values are a lone adatom's. Other atoms first have to leave theirs.", "simulation": "Our own mean-field rate equations, with 15 sites a nm² and nothing fitted to measurements, ran from the clean face for up to 100 cycles. Residues can go on building up for thousands, so even a growth that isn't marked as still changing may later fall, or stop. By-products never return, one with a metal, Si or B but no C or H leaves no faster than its vapour pressure in that functional allows (where it isn't also a reactant, and the calculated solids and 100 Pa of O2 can make it up; RPBE's is often many powers of ten above the others', and can give false etching), and the face keeps its structure. In a cycle, residues stay on top and block the face, and a solid that their chemical potentials favour is only noted. The precursor was also run by itself, on the steps that all its cycles on this face share, and once more with its metal's carbides, nitrides, oxides and phosphides free to grow and one atomic layer of the film within reach. Any carbon of its own can also become graphite, with no barrier, in a third such run, and in no other. In those three its own O, and its N except on a nitride, are crowded as its other fragments are. No other solid has a surface of its own, so the model can miss the growth of an oxide that ends a real window. The cycles ended sooner only where they repeated exactly, or were very slow to integrate. Any others are marked as still changing if their deposit varied by over 5% plus 0.005 atoms a nm² in the last 30, unless they swing. A swing's mean can depend on the time steps. Bare foreign adatoms that are under 1e-20 a site name no solid, unless the face also holds islands of them, or bare carbon chains.", "crowding": "A fragment's binding weakens as in DFT's layers of it, or of one with the same two or more atoms other than H, and steeply beyond the densest, which a small cell can make too sharp for a large ligand. Any other, and NH3, is raised by the layer's spreading pressure times its van der Waals footprint, and if it's volatile by at most its binding. Any attraction in DFT's layers is left out, unless single atoms gather into islands. A gas with a calculated vapour pressure counts as volatile above 1e-4 Pa, a sharp switch that can itself start or stop the growth. Only this cycle's own layers lend their curves, so another cycle on this face may crowd the same fragment differently. A molecule that may lie on top of the layer takes almost no room, so one that evaporates slowly can pile up past a layer. A metal complex's saddle is raised as its reactants are, and any other by the mean of its two sides. There are no hydrogen bonds between unlike species, so NH3 and H2O are hindered too much. In 5678 of our rev-vdW-DF2 calculations of a fragment or a saddle in a layer of another, made after this rule was chosen, the mean rise was 0.52 eV, and 0.80 eV by this rule, whose mean error was 0.50 eV (77% of the rises' mean size). 40% of those layers were of O, CO, Cl or F, and 75% on pure metals. A full layer can jam, since a step's products need their whole size in it, which can give a false lack of growth. Growth can be very sensitive to those sizes: making one residue 7% smaller cut one cycle's a hundredfold, and giving fragments that differ only in H their own sizes, in place of one, moved some onsets by over 200 K, in several functionals alike. The model also assumes that H crowds only H, that bare metal atoms crowd only each other, that a co-reactant's own O, N, halogen, Si, B, Al or Zn species crowd only each other (but for O beside a halide or oxide precursor), and that all the rest crowd each other. In DFT's layers those groups do crowd each other. The assumption stands in for a real layer's defects and for reactions on top of it, so the groups' amounts can add up to more than a real face holds. One further run has a single group. Where a layer was calculated in two cells, and its lone fragment binds more strongly in the wider one than in the narrower, that gain is left out, as is any smaller repulsion."}, "checks_against_measurements": ["This model missed our pass mark against published processes (70% of each outcome right, and temperatures within 50 K, better than guessing their median and 75% in order). So did an earlier version, whose cases guided its changes. It ran at its own doses, on flat faces, and is fitted to no case, but wasn't built blind to any. Growth counted, self-limited or not, at any temperature that the paper tried, unless one foreign solid stayed favoured. The figures are rev-vdW-DF2's. Its new cases are too few for a pass. Of 6 processes that grew the metal, it grew it in 3, but all of those are just old cases with one more dose. In 6 that grew an oxide or a nitride, it grew no metal, but nothing else either. For 7 precursors, its temperatures of decomposition were a mean 219 K from the published ones (42% of the absolute temperature; +162 K with its sign), or 120 K (23%; +40 K) if their carbon can become graphite, against 85 K for guessing their median. Many of the published ones are only upper bounds, and one is disputed. On the old cases, which are no test of the changes, it grew the metal in 19 of the 24 that did (RPBE in 4, and rev-vdW-DF2 in 2 if every adsorbate crowds every other), and wrongly in 3 of the 11 that didn't. It was off by 78 K (16%; +58 K) in 18 lowest reported temperatures of growth, against 47 K for guessing, and by 267 K (50%; +255 K) in 8 of decomposition, or 126 K (24%; +37 K) with graphite, against 86 K. Temperatures outside 50 to 650 °C count as those ends, and without graphite 9 of the 15 precursors didn't decompose below 650 °C. Most of the processes that grew the metal burn the ligands of Ru, Rh or Ir, and none confirms the model's growth from a chloride, or of a silicide or an aluminide.", "The model also missed our pass mark on published processes for Co, Cu, Ni, Pt, W and four nitrides, with no silicide or aluminide among them. They were listed beforehand, but the model was then changed after runs on closely related cycles, and a few weren't calculated. In rev-vdW-DF2 it grew the metal in 13 of 15 that did (7 if every adsorbate crowds every other, and 4 in RPBE), though two of those were only a Cu precursor's own decomposition. The count stayed at 13 until more of nitrogen's steps were added, which made it 14, but that came after these results had been seen, so the gain is no test. It grew the metal in just 2 of 12 more that had been set aside as poorer tests. It grew a conducting nitride in 2 of 10 that did, and only from 450 °C. Of 28 that gave an oxide, another nitride or nothing, it wrongly grew the conductor in 11 (4 with that crowding), and nothing in 14. With O₂ or O₃ as the only co-reactant, all 12 processes of Co, Cu, Ni and W really gave oxides, but it gave the metal in 7. It was off by a mean 122 K (23% of the absolute temperature; +89 K with its sign) in 11 lowest reported temperatures of growth, most of all on the nitrides, against 79 K for guessing their median. In 11 temperatures of decomposition, many only bounds and none on Cu or Ni, it was off by 264 K (51%; +264 K), or 135 K (26%; +84 K) with graphite, against 66 K. Those figures count as 650 °C the 2 that didn't grow below that, and the 7 that didn't decompose (1 with graphite).", "Against the tabulated enthalpies of 26 whole reactions of 12 precursors (halides, carbonyls and RuO₄), for each molecule of precursor, the mean absolute error was 1.57 eV (47% of the mean size) in rev-vdW-DF2, 1.59 (47%) in r²SCAN+rVV10, 1.94 (57%) in optB88-vdW and 1.76 (52%) in RPBE. Every one was too far uphill in every method, so the methods' spread doesn't show this error. VASP repeated three of them in all but RPBE, and was a further 0.05 to 0.36 eV uphill (2% to 13% of the error). In rev-vdW-DF2, 93 differences between them of over 0.3 eV (5.1 on average) were 15% off, and 95% had the right sign. So rev-vdW-DF2 missed our pass mark (0.5 eV and 15%). For 3 that burn two precursors' ligands, the mean absolute error was 5.53 eV (8.9% of the mean size) in rev-vdW-DF2, 4.46 (7.1%) in r²SCAN+rVV10, 5.67 (9.1%) in optB88-vdW and 4.88 (7.8%) in RPBE. So rev-vdW-DF2 missed our pass mark (the same).", "Against 15 barriers of small molecules on Ru, Rh, Ir and NiAl, derived from measurements (three are those of functionals that match molecular beams, one of them RPBE), the mean absolute error was 0.41 eV (46% of the mean size) in rev-vdW-DF2, 0.50 (55%) in r²SCAN+rVV10, 0.35 (39%) in optB88-vdW and 0.16 (18%) in RPBE. On average rev-vdW-DF2 put the 7 from the gas 0.56 eV (77%) too low, the 5 splittings on the surface 0.29 eV (31%) too low and the 3 recombinations 0.28 eV (22%) too high. In rev-vdW-DF2, 29 differences between them of over 0.2 eV (0.87 on average) were 58% off, and 86% had the right sign. So rev-vdW-DF2 missed our pass mark (0.2 eV and 25%, with differences under 50% off and 85% right in sign). RPBE met it. Trends between faces are barely tested. No measured case had a halogen, a precursor or a large ligand, or was on Mo or a silicide.", "Against 9 binding energies of H, O and small molecules on Ru, Rh and Ir, derived from measurements, the mean absolute error was 0.33 eV (29% of the mean size) in rev-vdW-DF2, 0.49 (43%) in r²SCAN+rVV10, 0.33 (29%) in optB88-vdW and 0.29 (25%) in RPBE. In rev-vdW-DF2, all of them were too strong. RPBE's error is mostly that of NH₃ and two alkanes, which it binds too weakly or not at all. In rev-vdW-DF2, 7 differences between them of over 0.2 eV (0.61 on average) were 25% off, and 100% had the right sign. So rev-vdW-DF2 missed our pass mark (0.2 eV and 25%, with differences under 50% off and 85% right in sign). Trends between faces are barely tested. No measured case had a halogen, a precursor or a large ligand, or was on Mo or a compound."], "this_network": {"fragments": 97, "steps": {"with a saddle": 155, "with no saddle on their lowest proposed path": 2, "with an estimated top": 4, "dropped, since a fragment of theirs falls apart by itself": 2, "left out for want of a value": 1}, "layers": 13, "left_out": ["C2H5* → CH3* + CH2*"]}, "how_steps_are_given": "Each functional's list is the reaction energy and the barrier (electronic, in eV), and log10 of the rate constant per second at 200, 300 and 400 °C. All are for the bare face, and count from reactants that lie apart, so crowding changes them. A rate is the constant times each reactant's coverage, and a landing's is for one site at its dose's pressure. The bonds and the prefactor are rev-vdW-DF2's, and the prefactor goes with the electronic barrier at 300 °C. The lists of fastest steps rank only scissions, chosen transfers and desorption, and not additions or most other reverse steps, which may be faster.", "cycle": {"simulation": "rev-vdW-DF2's at 225 °C", "outcome": "self-limited growth", "its last cycle's balance for each Ir atom, to two figures, without traces but with side reactions, which an endless supply of gas can make huge": "Ir(C2H4)2Cp(g) + 9e+06 O3(g) + 3.9 H2(g) → Ir(s) + 0.12 C2H4(g) + 8.8 CO2(g) + 1.4e+07 O2(g) + 10 H2O(g)", "route": "One closed route along that cycle's net flows, for one unit of Ir. Others run beside it, so its net reaction needn't be the balance. On balance this route takes up no H2.", "net": {"reaction": "Ir(C2H4)2Cp(g) + 49/2 O3(g) → Ir(s) + 9 CO2(g) + 49/2 O2(g) + 13/2 H2O(g)", "electronic energy, and free energy at 200, 300 and 400 °C with each gas at 1 bar, in eV": {"rev-vdW-DF2": [-84.52, -94.01, -96.09, -98.11], "r²SCAN+rVV10": [-96.09, -105.59, -107.66, -109.69], "optB88-vdW": [-85.75, -95.24, -97.32, -99.35], "RPBE": [-87.62, -97.11, -99.19, -101.21]}, "agreement": "The functionals agree on the sign at 300 °C, where they differ by up to 11.57 eV, or 12% of its mean size.", "by_other_methods": {"about": "Enthalpy at 298 K, partly from measurement. The gases and the solid's free atoms are in each method, in Gaussians, with rev-vdW-DF2's vibrations. The atoms condense by their elements' measured enthalpies of sublimation (CRC Handbook, 2000), and a compound forms from its elements in rev-vdW-DF2. It has no spin–orbit coupling, whose lowering of a heavy atom would put deposition further downhill. No rate or simulation uses it. Against the tabulated enthalpies of 12 reductions of gaseous halides and oxides by H₂, the mean absolute error was 0.46 eV (20% of the mean size) in ωB97M-V, 0.55 (23%) in ωB97M(2) and 0.35 (15%) in CCSD(T). So ωB97M-V missed our pass mark (0.5 eV and 15%). On the 26 reactions by which the slabs' methods were checked, the mean absolute error was 0.72 eV (21% of the mean size) in ωB97M-V, 0.85 (25%) in ωB97M(2) and 0.32 (9.4%) in CCSD(T). On the 3 that burn ligands, the mean absolute error was 1.68 eV (2.7% of the mean size) in ωB97M-V, 1.68 (2.7%) in ωB97M(2) and 0.32 (2.1%) in CCSD(T) (on the 1 that gave a value). No scored case had Rh or Ir.", "enthalpy_at_25_°C_eV": {"CCSD(T)": -93.19, "ωB97M-V": -100.6, "ωB97M(2)": -99.08}}}, "doses": [{"dose": "Ir(C2H4)2Cp", "sum": "Ir(C2H4)2Cp(g) → Ir(s) + CHCHCCHCH* + CHCHCCH* + 3 H2(g)", "steps": [{"step": "Ir(C2H4)2Cp(g) → Ir(C2H4)2(Cp)*", "rev-vdW-DF2": [-1.6, 0.0, 3.7, 3.6, 3.6], "r²SCAN+rVV10": [-2.0, 0.0, 3.7, 3.6, 3.6], "optB88-vdW": [-1.54, 0.0, 3.7, 3.6, 3.6], "RPBE": [0.09, 0.09, -1.9, -1.6, -1.4]}, {"step": "Ir(C2H4)2(Cp)* → Ir(C2H4)2* + (Cp)*", "note": "Its top is the highest of several saddles.", "rev-vdW-DF2": [-4.13, 0.2, 10.4, 10.7, 10.9], "r²SCAN+rVV10": [-4.46, 0.2, 10.4, 10.7, 10.9], "optB88-vdW": [-4.04, 0.2, 10.4, 10.7, 10.9], "RPBE": [-3.4, 0.18, 10.6, 10.9, 11.1], "bonds_at_the_saddle": "Ir–C 2.59 Å", "log10_prefactor": 12.5}, {"step": "Ir(C2H4)2* → Ir(C2H4)* + C2H4*", "rev-vdW-DF2": [-0.24, 0.19, 10.7, 11.0, 11.3], "r²SCAN+rVV10": [-0.2, 0.2, 10.6, 10.9, 11.2], "optB88-vdW": [-0.28, 0.18, 10.9, 11.2, 11.4], "RPBE": [-0.37, 0.2, 10.6, 11.0, 11.2], "bonds_at_the_saddle": "Ir–C 2.99 Å", "log10_prefactor": 12.7}, {"step": "(Cp)* → CHCHCHCHCH*", "rev-vdW-DF2": [0.34, 0.94, 3.0, 4.7, 5.9], "r²SCAN+rVV10": [0.29, 0.91, 3.4, 5.0, 6.2], "optB88-vdW": [0.36, 0.99, 2.5, 4.3, 5.6], "RPBE": [0.38, 0.98, 2.6, 4.4, 5.6], "bonds_at_the_saddle": "C–C 1.98 Å", "log10_prefactor": 13.0}, {"step": "CHCHCHCHCH* → CHCHCCHCH* + H*", "note": "Its lowest proposed path had no saddle. Any further barrier is the height of a pose on that path over the lowest one.", "rev-vdW-DF2": [-0.85, 0.0, 13.0, 13.1, 13.1], "r²SCAN+rVV10": [-1.06, 0.0, 13.0, 13.1, 13.1], "optB88-vdW": [-0.8, 0.0, 13.0, 13.1, 13.1], "RPBE": [-0.77, 0.0, 13.0, 13.1, 13.1], "log10_prefactor": 13.1}, {"step": "Ir(C2H4)* → Ir* + C2H4*", "rev-vdW-DF2": [0.26, 5.0, 6.3, 7.2], "r²SCAN+rVV10": [0.28, 0.68, 5.1, 6.4, 7.2], "optB88-vdW": [0.24, 5.1, 6.3, 7.2], "RPBE": [0.52, 1.0, 1.7, 3.6, 4.8], "bonds_at_the_saddle": "Ir–C 3.28 Å", "log10_prefactor": 12.4}, {"step": "C2H4* → CH2CH* + H*", "times": "2", "rev-vdW-DF2": [-0.41, 0.29, 11.2, 11.4, 11.5], "r²SCAN+rVV10": [-0.57, 0.18, 12.3, 12.3, 12.3], "optB88-vdW": [-0.24, 0.45, 9.4, 10.0, 10.3], "RPBE": [-0.2, 0.47, 9.2, 9.8, 10.2], "bonds_at_the_saddle": "C–H 1.47 Å", "log10_prefactor": 13.9}, {"step": "CH2CH* → C2H2* + H*", "times": "2", "rev-vdW-DF2": [-0.76, 0.27, 10.6, 11.0, 11.4], "r²SCAN+rVV10": [-0.83, 0.22, 11.0, 11.4, 11.7], "optB88-vdW": [-0.77, 0.27, 10.5, 11.0, 11.3], "RPBE": [-0.74, 0.26, 10.6, 11.1, 11.4], "bonds_at_the_saddle": "C–H 1.44 Å", "log10_prefactor": 13.4}, {"step": "C2H2* → CHC* + H*", "rev-vdW-DF2": [0.21, 0.94, 4.5, 6.1, 7.2], "r²SCAN+rVV10": [0.11, 0.92, 4.7, 6.2, 7.3], "optB88-vdW": [0.27, 1.0, 3.9, 5.6, 6.8], "RPBE": [0.26, 0.98, 4.1, 5.7, 6.9], "bonds_at_the_saddle": "C–H 1.47 Å", "log10_prefactor": 14.3}, {"step": "C2H2* + CHC* → CHCHCCH*", "rev-vdW-DF2": [0.27, 1.47, -2.9, -0.2, 1.7], "r²SCAN+rVV10": [0.34, 1.57, -4.0, -1.0, 1.0], "optB88-vdW": [0.25, 1.46, -2.8, -0.1, 1.8], "RPBE": [0.29, 1.5, -3.2, -0.5, 1.5], "bonds_at_the_saddle": "C–C 1.99 Å", "log10_prefactor": 12.7}, {"step": "2 H* → H2*, with no saddle by assumption", "times": "3", "note": "Many starts of H2* fell apart as they relaxed on the learned potential PET-MAD, so the simulation lets it split and rejoin with no saddle, beside any path that has one. DFT didn't test that.", "reaction_energy_eV": {"rev-vdW-DF2": 1.24, "r²SCAN+rVV10": 1.51, "optB88-vdW": 1.13, "RPBE": 1.04}}, {"step": "H2* → H2(g)", "times": "3", "rev-vdW-DF2": [0.05, 0.05, 11.7, 11.6, 11.6], "r²SCAN+rVV10": [0.07, 0.07, 11.5, 11.5, 11.4], "optB88-vdW": [0.06, 0.06, 11.5, 11.5, 11.5], "RPBE": [-0.03, 0.0, 12.6, 12.3, 12.2], "log10_prefactor": 12.1}, {"step": "Ir* → Ir(s)", "reaction_energy_eV": {"rev-vdW-DF2": -0.85, "r²SCAN+rVV10": -0.91, "optB88-vdW": -0.74, "RPBE": -0.7}}]}, {"dose": "O3", "sum": "CHCHCCHCH* + CHCHCCH* + 49/2 O3(g) → 9 CO2(g) + 49/2 O2(g) + 7/2 H2O(g) + 3 O*", "steps": [{"step": "O3(g) → O2* + O*", "times": "49/2", "note": "No minimum was found for O3*, whose pieces stand for it.", "rev-vdW-DF2": [-5.43, 0.0, 5.1, 5.0, 5.0], "r²SCAN+rVV10": [-5.93, 0.0, 5.1, 5.0, 5.0], "optB88-vdW": [-5.52, 0.0, 5.1, 5.0, 5.0], "RPBE": [-4.49, 0.0, 5.1, 5.0, 5.0]}, {"step": "O2* → O2(g)", "times": "49/2", "rev-vdW-DF2": [2.0, 2.0, -4.0, -0.4, 2.1], "r²SCAN+rVV10": [1.94, 1.94, -3.5, 0.0, 2.5], "optB88-vdW": [2.02, 2.02, -4.3, -0.6, 1.9], "RPBE": [1.32, 1.32, 3.2, 5.5, 7.1], "log10_prefactor": 17.1}, {"step": "CHCHCCHCH* + O* → CHCHCCHC* + OH*", "rev-vdW-DF2": [0.41, 0.65, 7.2, 8.2, 8.9], "r²SCAN+rVV10": [0.36, 0.68, 6.9, 7.9, 8.6], "optB88-vdW": [0.44, 0.71, 6.5, 7.6, 8.4], "RPBE": [0.42, 0.74, 6.2, 7.4, 8.2], "bonds_at_the_saddle": "C–H 1.42 Å, H–O 1.22 Å", "log10_prefactor": 13.9}, {"step": "CHCHCCHC* + O* → CHCHCCHCO*", "rev-vdW-DF2": [-0.2, 0.89, 3.3, 5.0, 6.1], "r²SCAN+rVV10": [-0.11, 0.98, 2.4, 4.2, 5.5], "optB88-vdW": [-0.18, 0.92, 3.1, 4.7, 5.9], "RPBE": [-0.39, 0.9, 3.3, 4.9, 6.1], "bonds_at_the_saddle": "C–O 2.02 Å", "log10_prefactor": 12.8}, {"step": "CHCHCCHCO* → CHCHCCH* + CO*", "rev-vdW-DF2": [-0.98, 0.33, 9.8, 10.4, 10.8], "r²SCAN+rVV10": [-1.05, 0.32, 10.0, 10.5, 10.9], "optB88-vdW": [-1.0, 0.36, 9.5, 10.1, 10.6], "RPBE": [-1.15, 0.33, 9.8, 10.4, 10.8], "bonds_at_the_saddle": "C–C 1.85 Å", "log10_prefactor": 13.3}, {"step": "CHCHCCH* + O* → CHCHCCHO*", "times": "2", "rev-vdW-DF2": [0.0, 1.12, 1.0, 3.1, 4.6], "r²SCAN+rVV10": [-0.09, 1.17, 0.5, 2.7, 4.3], "optB88-vdW": [-0.01, 1.08, 1.5, 3.5, 5.0], "RPBE": [0.04, 1.14, 0.9, 3.0, 4.5], "bonds_at_the_saddle": "C–O 2.17 Å", "log10_prefactor": 13.0}, {"step": "CHCHCCHO* → CHCHCCO* + H*", "times": "2", "rev-vdW-DF2": [0.07, 0.73, 8.1, 9.2, 10.0], "r²SCAN+rVV10": [0.16, 0.89, 6.4, 7.8, 8.8], "optB88-vdW": [0.1, 0.74, 8.0, 9.1, 9.9], "RPBE": [-0.14, 0.48, 10.8, 11.5, 11.9], "bonds_at_the_saddle": "C–H 1.58 Å", "log10_prefactor": 15.6}, {"step": "CHCHCCO* → CHCHC* + CO*", "times": "2", "rev-vdW-DF2": [-0.62, 0.45, 8.8, 9.7, 10.2], "r²SCAN+rVV10": [-0.75, 0.41, 9.2, 10.0, 10.5], "optB88-vdW": [-0.68, 0.44, 9.0, 9.8, 10.3], "RPBE": [-0.78, 0.45, 8.9, 9.7, 10.2], "bonds_at_the_saddle": "C–C 1.94 Å", "log10_prefactor": 13.6}, {"step": "CHCHC* + O* → CHCHCO*", "times": "2", "rev-vdW-DF2": [-0.12, 0.76, 4.9, 6.2, 7.2], "r²SCAN+rVV10": [-0.05, 0.88, 3.6, 5.2, 6.3], "optB88-vdW": [-0.09, 0.78, 4.6, 6.0, 7.0], "RPBE": [-0.29, 0.82, 4.2, 5.7, 6.8], "bonds_at_the_saddle": "C–O 2.00 Å", "log10_prefactor": 12.9}, {"step": "CHCHCO* → C2H2* + CO*", "times": "2", "rev-vdW-DF2": [-1.49, 0.05, 12.3, 12.4, 12.5], "r²SCAN+rVV10": [-1.59, 0.04, 12.5, 12.6, 12.6], "optB88-vdW": [-1.53, 0.07, 12.2, 12.3, 12.3], "RPBE": [-1.63, 0.05, 12.3, 12.4, 12.5], "bonds_at_the_saddle": "C–C 1.70 Å", "log10_prefactor": 12.9}, {"step": "C2H2* + O* → CHCHO*", "times": "2", "rev-vdW-DF2": [0.42, 1.32, -1.3, 1.1, 2.9], "r²SCAN+rVV10": [0.38, 1.36, -1.8, 0.8, 2.6], "optB88-vdW": [0.41, 1.33, -1.4, 1.1, 2.8], "RPBE": [0.44, 1.35, -1.7, 0.8, 2.6], "bonds_at_the_saddle": "C–O 1.91 Å", "log10_prefactor": 12.7}, {"step": "CHCHO* → HCO* + CH*", "times": "2", "rev-vdW-DF2": [-0.62, 1.0, 3.1, 4.8, 6.1], "r²SCAN+rVV10": [-0.67, 1.11, 1.9, 3.9, 5.3], "optB88-vdW": [-0.52, 1.01, 3.0, 4.8, 6.1], "RPBE": [-0.6, 0.88, 4.4, 5.9, 7.0], "bonds_at_the_saddle": "C–C 1.88 Å", "log10_prefactor": 13.7}, {"step": "HCO* → CO* + H*", "times": "4", "rev-vdW-DF2": [-0.87, 0.71, 7.1, 8.4, 9.3], "r²SCAN+rVV10": [-0.95, 0.84, 5.7, 7.2, 8.3], "optB88-vdW": [-0.91, 0.65, 7.7, 8.9, 9.7], "RPBE": [-1.19, 0.41, 10.3, 11.0, 11.5], "bonds_at_the_saddle": "C–H 1.17 Å", "log10_prefactor": 14.6}, {"step": "CO* + O* → CO2*", "times": "9", "rev-vdW-DF2": [0.86, 0.95, 2.3, 4.0, 5.2], "r²SCAN+rVV10": [0.84, 1.04, 1.4, 3.3, 4.6], "optB88-vdW": [0.95, 1.0, 1.4, 3.2, 4.5], "RPBE": [1.14, 1.14, -0.6, 1.6, 3.1], "bonds_at_the_saddle": "C–O 1.71 Å", "log10_prefactor": 12.4}, {"step": "CO2* → CO2(g)", "times": "9", "rev-vdW-DF2": [0.3, 0.3, 13.0, 13.1, 13.1], "r²SCAN+rVV10": [0.59, 0.59, 10.5, 11.6, 12.3], "optB88-vdW": [0.24, 0.24, 13.0, 13.1, 13.1], "RPBE": [-0.64, 0.0, 13.0, 13.1, 13.1], "log10_prefactor": 15.7}, {"step": "CH* + O* → HCO*", "times": "2", "rev-vdW-DF2": [0.26, 0.91, 2.9, 4.6, 5.8], "r²SCAN+rVV10": [0.32, 1.0, 1.9, 3.8, 5.1], "optB88-vdW": [0.23, 0.84, 3.7, 5.2, 6.3], "RPBE": [0.28, 0.93, 2.7, 4.4, 5.7], "bonds_at_the_saddle": "C–O 1.99 Å", "log10_prefactor": 12.6}, {"step": "2 OH* → H2O* + O*", "times": "7/2", "rev-vdW-DF2": [0.47, 0.47, 9.8, 10.8, 11.4], "r²SCAN+rVV10": [0.59, 0.59, 8.5, 9.7, 10.6], "optB88-vdW": [0.47, 0.47, 9.8, 10.8, 11.3], "RPBE": [0.35, 0.35, 10.9, 11.2, 11.5], "bonds_at_the_saddle": "O–H 1.22 Å, H–O 1.22 Å", "log10_prefactor": 14.9}, {"step": "H2O* → H2O(g)", "times": "7/2", "rev-vdW-DF2": [0.56, 0.56, 9.5, 10.3, 10.9], "r²SCAN+rVV10": [0.72, 0.72, 7.8, 9.0, 9.7], "optB88-vdW": [0.56, 0.56, 9.5, 10.3, 10.9], "RPBE": [0.14, 0.14, 13.0, 13.1, 13.1], "log10_prefactor": 15.3}, {"step": "H* + O* → OH*", "times": "6", "rev-vdW-DF2": [-0.02, 0.82, 5.0, 6.5, 7.5], "r²SCAN+rVV10": [-0.02, 0.93, 3.8, 5.5, 6.7], "optB88-vdW": [-0.04, 0.86, 4.6, 6.1, 7.2], "RPBE": [-0.07, 0.84, 4.8, 6.2, 7.3], "bonds_at_the_saddle": "O–H 1.40 Å", "log10_prefactor": 13.6}]}, {"dose": "H2", "sum": "3 H2(g) + 3 O* → 3 H2O(g)", "steps": [{"step": "H2(g) → H2*", "times": "3", "rev-vdW-DF2": [-0.05, 0.0, 5.8, 5.7, 5.7], "r²SCAN+rVV10": [-0.07, 0.0, 5.8, 5.7, 5.7], "optB88-vdW": [-0.06, 0.0, 5.8, 5.7, 5.7], "RPBE": [0.03, 0.03, 5.8, 5.7, 5.7]}, {"step": "H2* → 2 H*, with no saddle by assumption", "times": "3", "note": "Many starts of H2* fell apart as they relaxed on the learned potential PET-MAD, so the simulation lets it split and rejoin with no saddle, beside any path that has one. DFT didn't test that.", "reaction_energy_eV": {"rev-vdW-DF2": -1.24, "r²SCAN+rVV10": -1.51, "optB88-vdW": -1.13, "RPBE": -1.04}}, {"step": "H* + O* → OH*", "times": "6", "values": "as above"}, {"step": "2 OH* → H2O* + O*", "times": "3", "values": "as above"}, {"step": "H2O* → H2O(g)", "times": "3", "values": "as above"}]}]}, "competing_reactions": {"fastest_steps_of_each_reactant_and_ligand": {"Ir(C2H4)2(Cp)*": [{"step": "Ir(C2H4)2(Cp)* + O* → Ir(cyclo[CCHCHCHCH])(C2H4)2* + OH*", "note": "Its top is the highest of several saddles.", "rev-vdW-DF2": [-3.51, 0.2, 11.6, 11.7, 11.8], "r²SCAN+rVV10": [-3.83, 0.2, 11.6, 11.7, 11.8], "optB88-vdW": [-3.36, 0.23, 11.2, 11.4, 11.5], "RPBE": [-2.63, 0.37, 9.8, 10.2, 10.5], "bonds_at_the_saddle": "C–H 1.34 Å, H–O 1.36 Å", "log10_prefactor": 13.5}, {"step": "Ir(C2H4)2(Cp)* → Ir(C2H4)2* + (Cp)*", "values": "as above"}, {"step": "Ir(C2H4)2(Cp)* + O* → Ir(C2H4)2* + cyclo[CH(O)CHCHCHCH]*", "note": "Its top isn't a converged saddle, but is held where a learned potential's was.", "rev-vdW-DF2": [-3.36, 0.28, 8.8, 9.3, 9.7], "r²SCAN+rVV10": [-3.7, 0.27, 9.0, 9.5, 9.8], "optB88-vdW": [-3.27, 0.29, 8.7, 9.2, 9.6], "RPBE": [-2.59, 0.31, 8.5, 9.1, 9.5], "log10_prefactor": 11.8}, {"step": "Ir(C2H4)2(Cp)* → Ir(C2H4)2Cp(g)", "rev-vdW-DF2": [1.6, 1.6, 0.5, 3.5, 5.5], "r²SCAN+rVV10": [2.0, 2.0, -3.7, 0.0, 2.5], "optB88-vdW": [1.54, 1.54, 1.2, 4.0, 5.9], "RPBE": [-0.09, 0.0, 13.0, 13.1, 13.1], "log10_prefactor": 17.6}], "H2*": [{"step": "H2* → 2 H*, with no saddle by assumption", "values": "as above"}, {"step": "H2* → H2(g)", "values": "as above"}], "C2H4*": [{"step": "C2H4* → CH2CH* + H*", "values": "as above"}, {"step": "C2H4* + O* → CH2CH* + OH*", "rev-vdW-DF2": [-0.43, 0.93, 3.7, 5.2, 6.3], "r²SCAN+rVV10": [-0.58, 0.89, 4.1, 5.5, 6.5], "optB88-vdW": [-0.28, 1.02, 2.7, 4.4, 5.6], "RPBE": [-0.28, 1.07, 2.2, 4.0, 5.2], "bonds_at_the_saddle": "C–H 1.38 Å, H–O 1.23 Å", "log10_prefactor": 13.4}, {"step": "C2H4* → 2 CH2*", "rev-vdW-DF2": [-0.02, 1.13, 1.7, 3.7, 5.1], "r²SCAN+rVV10": [-0.1, 1.11, 2.0, 3.9, 5.3], "optB88-vdW": [0.02, 1.21, 1.0, 3.1, 4.6], "RPBE": [0.04, 1.25, 0.5, 2.7, 4.2], "bonds_at_the_saddle": "C–C 1.98 Å", "log10_prefactor": 13.7}, {"step": "C2H4* → C2H4(g)", "rev-vdW-DF2": [1.68, 1.68, -0.7, 2.3, 4.4], "r²SCAN+rVV10": [1.92, 1.92, -3.2, 0.2, 2.6], "optB88-vdW": [1.63, 1.63, -0.1, 2.8, 4.8], "RPBE": [0.92, 0.92, 7.4, 9.0, 10.1], "log10_prefactor": 17.1}], "(Cp)*": [{"step": "(Cp)* → CHCHCHCHCH*", "values": "as above"}, {"step": "(Cp)* + O* → cyclo[CCHCHCHCH]* + OH*", "rev-vdW-DF2": [0.54, 1.08, 1.6, 3.5, 4.8], "r²SCAN+rVV10": [0.5, 1.09, 1.6, 3.5, 4.8], "optB88-vdW": [0.56, 1.14, 1.0, 3.0, 4.4], "RPBE": [0.55, 1.15, 0.9, 2.9, 4.3], "bonds_at_the_saddle": "C–H 1.71 Å, H–O 1.05 Å", "log10_prefactor": 13.0}, {"step": "(Cp)* → cyclo[CCHCHCHCH]* + H*", "rev-vdW-DF2": [0.57, 1.29, 1.0, 3.2, 4.8], "r²SCAN+rVV10": [0.51, 1.31, 0.8, 3.0, 4.6], "optB88-vdW": [0.6, 1.32, 0.7, 2.9, 4.5], "RPBE": [0.62, 1.33, 0.7, 2.9, 4.5], "bonds_at_the_saddle": "C–H 1.62 Å", "log10_prefactor": 14.6}]}, "the_precursor_alone": {"about": "One dose and purge of the precursor on the clean face at 400 °C, in rev-vdW-DF2's simulation.", "gases_given_off_less_taken_up_per_nm2": {"H2(g)": 6.9, "Ir(C2H4)2Cp(g)": -1.6, "C2H4(g)": 0.12}, "left_on_each_nm2": {"CHCCHC*": 2.9, "C*": 2.1}, "one_of_its_routes": "Ir(C2H4)2Cp(g) → Ir(s) + 2 CHCCHC* + 9/2 H2(g) + C*", "steps": [{"step": "Ir(C2H4)2Cp(g) → Ir(C2H4)2(Cp)*", "values": "as above"}, {"step": "Ir(C2H4)2(Cp)* → Ir(C2H4)2* + (Cp)*", "values": "as above"}, {"step": "Ir(C2H4)2* → Ir(C2H4)* + C2H4*", "values": "as above"}, {"step": "(Cp)* → CHCHCHCHCH*", "values": "as above"}, {"step": "CHCHCHCHCH* → CHCHCCHCH* + H*", "values": "as above"}, {"step": "CHCHCCHCH* → CHCHCCHC* + H*", "rev-vdW-DF2": [0.44, 1.2, 1.8, 3.9, 5.3], "r²SCAN+rVV10": [0.37, 1.21, 1.7, 3.8, 5.2], "optB88-vdW": [0.48, 1.25, 1.3, 3.4, 4.9], "RPBE": [0.5, 1.24, 1.3, 3.4, 4.9], "bonds_at_the_saddle": "C–H 1.46 Å", "log10_prefactor": 14.4}, {"step": "CHCHCCHC* → CHCCHC* + CH*", "rev-vdW-DF2": [-0.4, 1.25, 0.4, 2.7, 4.2], "r²SCAN+rVV10": [-0.44, 1.28, 0.2, 2.5, 4.1], "optB88-vdW": [-0.26, 1.3, -0.1, 2.2, 3.9], "RPBE": [-0.42, 1.24, 0.6, 2.8, 4.4], "bonds_at_the_saddle": "C–C 2.03 Å", "log10_prefactor": 13.7}, {"step": "Ir(C2H4)* → Ir* + C2H4*", "values": "as above"}, {"step": "C2H4* → CH2CH* + H*", "times": "2", "values": "as above"}, {"step": "CH2CH* → C2H2* + H*", "times": "2", "values": "as above"}, {"step": "C2H2* → CHC* + H*", "times": "2", "values": "as above"}, {"step": "2 CHC* → CHCCHC*", "rev-vdW-DF2": [0.23, 1.59, -4.1, -1.1, 1.0], "r²SCAN+rVV10": [0.32, 1.7, -5.3, -2.1, 0.1], "optB88-vdW": [0.22, 1.63, -4.5, -1.5, 0.7], "RPBE": [0.25, 1.61, -4.2, -1.2, 0.9], "bonds_at_the_saddle": "C–C 1.84 Å", "log10_prefactor": 12.9}, {"step": "CH* → C* + H*", "rev-vdW-DF2": [0.09, 1.03, 3.5, 5.2, 6.5], "r²SCAN+rVV10": [0.01, 1.06, 3.3, 5.0, 6.3], "optB88-vdW": [0.13, 1.09, 2.9, 4.8, 6.1], "RPBE": [0.14, 1.08, 3.0, 4.8, 6.1], "bonds_at_the_saddle": "C–H 1.46 Å", "log10_prefactor": 14.3}, {"step": "2 H* → H2*, with no saddle by assumption", "times": "9/2", "values": "as above"}, {"step": "H2* → H2(g)", "times": "9/2", "values": "as above"}, {"step": "Ir* → Ir(s)", "values": "as above"}]}, "by_thermodynamics": {"about": "Each reactant's most favourable overall reaction by itself or with the film, whatever its rate, among the calculated solids and this network's gases, by rev-vdW-DF2's free energy at 300 °C.", "Ir(C2H4)2Cp": {"reaction": "Ir(C2H4)2Cp(g) → Ir(s) + 23/4 C(s) + 13/4 CH4(g)", "electronic energy, and free energy at 200, 300 and 400 °C with each gas at 1 bar, in eV": {"rev-vdW-DF2": [-5.13, -6.44, -6.68, -6.92], "r²SCAN+rVV10": [-5.27, -6.58, -6.82, -7.06], "optB88-vdW": [-5.21, -6.52, -6.77, -7.0], "RPBE": [-4.32, -5.63, -5.88, -6.11]}, "agreement": "The functionals agree on the sign at 300 °C, where they differ by up to 0.94 eV, or 14% of its mean size."}, "O3": {"reaction": "3/2 Ir(s) + O3(g) → 3/2 IrO2(s)", "electronic energy, and free energy at 200, 300 and 400 °C with each gas at 1 bar, in eV": {"rev-vdW-DF2": [-5.52, -4.38, -4.16, -3.93], "r²SCAN+rVV10": [-6.27, -5.12, -4.9, -4.68], "optB88-vdW": [-5.96, -4.81, -4.59, -4.37], "RPBE": [-4.19, -3.04, -2.82, -2.6]}, "agreement": "The functionals agree on the sign at 300 °C, where they differ by up to 2.08 eV, or 51% of its mean size."}, "H2": "none"}, "decomposition_in_the_gas": {"method": "Single points in Gaussian bases in our DFT code, on PBE0-D3(BJ) structures, for the single steps that a search with the learned potential OrbMol-v2 found likeliest. Saddles have transition-state theory's rates, and bonds that break without one a ceiling, from rejoining at every collision. The rates are for 10 Pa of the vapour in 100 Pa of N2, and are forward ones alone, so less is lost where the products rejoin. Surfaces, chains and routes of several steps aren't counted, and can be far faster. Against 5 measured rates of silanes' and aluminium alkyls' eliminations at high pressure, the rates were off by a mean factor of 18.1 in ωB97M-V, 19.8 in PBE0-D3(BJ) and 86.0 in r²SCAN-D4. As free-energy barriers, in ωB97M-V, 8 differences between them of over 0.2 eV (0.68 on average) were 29% off, and 100% had the right sign. So ωB97M-V missed our pass mark (tenfold, with differences under 50% off and 85% right in sign). No transition metal's rate was checked, nor the slowing at low pressure. These rates aren't in the simulation.", "Ir(C2H4)2Cp": {"fastest_at_400_°C": "Ir(C2H4)2Cp → Ir(C2H4)Cp + C2H4", "log10 of a ceiling on the calculated channels' forward rate per second at 200, 300 and 400 °C": {"ωB97M-V": [-3.6, 0.2, 2.9], "PBE0-D3(BJ)": [-4.6, -0.6, 2.2], "r²SCAN-D4": [-4.5, -0.5, 2.4], "ωB97M(2)": [-5.3, -1.1, 1.8], "CCSD(T)": [-4.0, -0.1, 2.7]}}, "O3": {"fastest_at_400_°C": "O3 → O2 + O", "log10 of a ceiling on the calculated channels' forward rate per second at 200, 300 and 400 °C": {"ωB97M-V": [0.5, 1.8, 2.7], "PBE0-D3(BJ)": [0.5, 1.8, 2.7], "r²SCAN-D4": [-1.4, 0.2, 1.4], "ωB97M(2)": [0.3, 1.6, 2.5], "CCSD(T)": [-1.6, 0.1, 1.3]}}, "H2": {"fastest_at_400_°C": "H2 → 2 H", "log10 of a ceiling on the calculated channels' forward rate per second at 200, 300 and 400 °C": {"ωB97M-V": [-39.8, -31.6, -25.8], "PBE0-D3(BJ)": [-38.0, -30.1, -24.5], "r²SCAN-D4": [-39.4, -31.3, -25.6], "ωB97M(2)": [-39.8, -31.6, -25.8], "CCSD(T)": [-40.2, -31.9, -26.1]}}}}, "simulated_growth": {"about": "Simulated every 25 °C. Growth is the metal's atoms a nm² in the last cycle, and counts from 0.15. It's unlimited, as in chemical vapour deposition, if it's over 30 or if a dose of the precursor by itself still deposits over a quarter as much after 200 to 1,900 s of it, on the shared steps, which lack any traps or routes that this cycle's add. That deposit may then still be changing, by tenfold or more. What one reactant deposits otherwise is named at about that share, and etching is a net loss of the metal. Such rates assume an endless supply of gas. Self-limited growth needn't be saturated, since the cycle may clear the residues that stop a reactant by itself. A window is where growth is self-limited, the metal's share of the deposit is within 9 at.% of the film's, the precursor doesn't go on depositing with its residues, and no foreign solid is named. One is named only if it's favoured at the end of every dose (in unlimited growth, of the precursor's), among the elements and the incomplete set of compounds, nearly all binary, that were calculated. The face also has to hold over one atom a nm² of each of its foreign elements, even if only in whole ligands, so a solid may be favoured within a window too. Of several, the one that gains most for each of its atoms is named, though another may be more stable. Where the cycles swing, and no solid passes that test in all of them, one that passes it in over half of them is named. All four functionals put every checked deposition from a halide, a carbonyl or RuO4 too far uphill, by about half of its enthalpy's mean size, so a lack of growth, or etching, may be false even where they agree.", "doubt": "The precursor's carbon has no sink in the model's main runs, so any that stays shuts the face, and limits the growth by assumption. A lack of deposition by the precursor alone, or a window's upper end, is therefore no sign that it's stable. In the other limit, if its carbon can also become graphite with no barrier, which may be too easy, the precursor alone first goes on depositing at 250 °C in rev-vdW-DF2. Only bare C atoms and chains become graphite, so any other fragments can jam the face, and delay that by over 100 K. IrO2 or IrO3 leaves as fast as its vapour pressure in the model allows at 325 to 650 °C in rev-vdW-DF2; 500 to 650 °C in r²SCAN+rVV10; 350 to 650 °C in optB88-vdW. That rate is an upper bound, and the pressure can be several powers of ten off, so any etching, onset or end of growth there is unsure. Up to 400 °C the film is etched as IrO3 in only some functionals (400 °C in rev-vdW-DF2; 400 °C in optB88-vdW; 50 to 400 °C in RPBE), so that may be their error. At 50 °C that gas's vapour pressure is about 1e-21 Pa in rev-vdW-DF2, 1e-30 Pa in r²SCAN+rVV10, 1e-22 Pa in optB88-vdW and 1e2 Pa in RPBE.", "rev-vdW-DF2": {"outcomes": {"50 °C": "no growth of Ir", "75 to 350 °C": "self-limited growth", "375 °C": "no growth of Ir", "400 to 650 °C": "etching"}, "°C": [100, 150, 200, 250, 300, 350, 400], "Ir in a cycle": [1.7, 1.7, 1.9, 1.9, 1.8, 1.2, -5.2], "Ir from the precursor alone, with no sink for its carbon": [0, 0, 0, 0, 0, 0, 0], "Ir from the precursor alone, if its residues can form solids, and its carbon graphite, with no barrier": [0, 0, 0, 2.5, 4.5, 17, 370], "C left in broken ligands by its first dose": [15, 16, 16, 17, 16, 15, 14], "at_50_°C_where_the_cycles_give_no_growth": {"left_on_each_nm2": {"H*": 13, "CHCHO*": 3.4, "C2H2*": 2.1, "IrO*": 0.46}, "most_limiting_step": "Ir(C2H4)2(Cp)* → Ir(C2H4)2* + (Cp)*, in the dose and purge of Ir(C2H4)2Cp. Its barrier on the bare face is 0.20 eV. Made ten times faster both ways, it raises the growth a few cycles later from 0.15 to 0.23, the most of 41 tried that pile up no residue. Over the last 20 of 200 more cycles the mean growth is 0.23 with that haste, and 0.15 without."}}, "r²SCAN+rVV10": {"outcomes": {"50 °C": "no growth of Ir", "75 to 550 °C": "self-limited growth", "575 to 650 °C": "etching"}, "°C": [100, 150, 200, 250, 300, 350, 400], "Ir in a cycle": [0.66, 1.7, 1.9, 1.9, 1.9, 1.8, 1.7], "Ir from the precursor alone, with no sink for its carbon": [0, 0, 0, 0, 0, 0, 0], "Ir from the precursor alone, if its residues can form solids, and its carbon graphite, with no barrier": [0, 0, 0, 0.0057, 3.1, 6.5, 45], "where_the_layer_swings_from_cycle_to_cycle_so_that_the_last_ones'_mean_is_given": "100 °C", "C left in broken ligands by its first dose": [15, 16, 16, 17, 17, 16, 15], "at_50_°C_where_the_cycles_give_no_growth": {"left_on_each_nm2": {"H*": 14, "CHCHO*": 5.1, "C2H2*": 0.55}, "most_limiting_step": "Ir(C2H4)2(Cp)* → Ir(C2H4)2* + (Cp)*, in the dose and purge of Ir(C2H4)2Cp. Its barrier on the bare face is 0.20 eV. Made ten times faster both ways, it raises the growth a few cycles later from 0.037 to 0.059, the most of 37 tried that pile up no residue. Over the last 20 of 200 more cycles the mean growth is 0.059 with that haste, and 0.037 without."}}, "optB88-vdW": {"outcomes": {"50 to 375 °C": "self-limited growth", "400 to 650 °C": "etching"}, "°C": [100, 150, 200, 250, 300, 350, 400], "Ir in a cycle": [1.8, 1.8, 2.0, 2.0, 1.8, 1.5, -0.58], "Ir from the precursor alone, with no sink for its carbon": [0, 0, 0, 0, 0, 0, 0], "Ir from the precursor alone, if its residues can form solids, and its carbon graphite, with no barrier": [0, 0, 0, 2.7, 4.3, 8.3, 140], "C left in broken ligands by its first dose": [15, 16, 16, 16, 16, 14, 14]}, "RPBE": {"outcomes": {"50 to 650 °C": "etching"}, "°C": [100, 150, 200, 250, 300, 350, 400], "Ir in a cycle": [-1500, -16000000, -15000000, -14000000, -12000000, -11000000, -10000000], "Ir from the precursor alone, with no sink for its carbon": [0, 0, 0, 0, 0, 0, 0], "Ir from the precursor alone, if its residues can form solids, and its carbon graphite, with no barrier": [0, 0, 0, 0, 0, 0, 0], "C left in broken ligands by its first dose": [0, 0.007, 0.013, 0.023, 0.036, 0.052, 0.07]}, "rev-vdW-DF2, if every adsorbate crowds every other": {"50 to 250 °C": "self-limited growth", "275 to 300 °C": "self-limited growth, with solid C favoured", "325 to 350 °C": "self-limited growth", "375 to 650 °C": "etching"}}, "one_simulated_cycle": {"about": "Cycle 3 of rev-vdW-DF2's simulation at 225 °C, on each nm². Only the largest amounts are given.", "doses": [{"dose": "Ir(C2H4)2Cp", "gases_given_off_less_taken_up": {"H2(g)": 6.1, "Ir(C2H4)2Cp(g)": -1.9, "C2H4(g)": 0.23}, "left_after_its_purge": {"CHCHCCHCH*": 1.4, "CHCHCCH*": 0.96, "CHCCHC*": 0.86, "CHCHCCHC*": 0.43, "H*": 0.051}}, {"dose": "O3", "gases_given_off_less_taken_up": {"O2(g)": 26000000, "O3(g)": -17000000, "CO2(g)": 17, "H2O(g)": 5.8}, "left_after_its_purge": {"O*": 13}}, {"dose": "H2", "gases_given_off_less_taken_up": {"H2(g)": -13, "H2O(g)": 13}, "left_after_its_purge": {}}]}, "simulated_window_up_to_400_°C": {"rev-vdW-DF2": "75 to 350 °C", "r²SCAN+rVV10": "75 to 400 °C", "optB88-vdW": "50 to 375 °C", "RPBE": "none", "agreement": "The functionals disagree on whether there is one.", "rev-vdW-DF2, if every adsorbate crowds every other": "50 to 250 and 325 to 350 °C", "rev-vdW-DF2, if the steps whose tops weren't found have no barrier": "75 to 350 °C", "what the precursor's own deposition leaves of each window if its carbon can also become graphite with no barrier": {"rev-vdW-DF2": "75 to 225 °C", "r²SCAN+rVV10": "75 to 275 °C", "optB88-vdW": "50 to 225 °C"}, "caveat": "Within rev-vdW-DF2's window, a long dose of the precursor by itself favours solid C. It might go on decomposing on that solid, which the model can't show, so a real window may end far lower.", "solids_within_a_cycle": "At 225 °C rev-vdW-DF2 favours solid C after Ir(C2H4)2Cp, by 0.74 eV an atom; and IrO2 after O3, by 0.49 eV an atom. The model keeps such atoms on top, for another dose to remove, so a real film may be less pure, or that solid."}}